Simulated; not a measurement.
{"title": "2 As (top layer) → As₂(g) + a dimer vacancy, at the two atoms of one dimer (bare As and bare As) on Si(001)-2×1, strained by −3.0% in its plane, with its top layer of As", "sort": "desorption of a group V dimer", "process": "epitaxy on Si from the vapour, or its doping, pretreatment or contamination", "equation": "2 As (top layer) → As₂(g) + a dimer vacancy", "surface": "Si(001)-2×1, strained by −3.0% in its plane, with its top layer of As: rows of dimers, eight to a cell. It is clean. The site is the two atoms of one dimer (As and As), which are bare.", "series": [{"series": "desorption of a group V dimer, as the strain changes (reaction: 2 As (top layer) → As₂(g) + a dimer vacancy; crystal: Si; face: (001)-2×1; cover of the other sites: none; top layers: one whole layer of the element that leaves; at the two atoms of one dimer (bare As and bare As))", "what_changes": "the strain", "here": "strained by −3.0% in its plane"}, {"series": "desorption of a group V dimer, as the reaction changes (crystal: Si; face: (001)-2×1; cover of the other sites: none; site: the two atoms of one dimer; strain: strained by −3.0% in its plane; top layers: one whole layer of the element that leaves)", "what_changes": "the reaction", "here": "2 As (top layer) → As₂(g) + a dimer vacancy, at the two atoms of one dimer (bare As and bare As)"}, {"series": "desorption of a group V dimer, as the top layers change (reaction: 2 As (top layer) → As₂(g) + a dimer vacancy; crystal: Si; face: (001)-2×1; cover of the other sites: none; strain: strained by −3.0% in its plane; at the two atoms of one dimer (bare As and bare As))", "what_changes": "the top layers", "here": "one whole layer of the element that leaves"}], "method": {"slab": "The slab has 7 atomic layers, and was built, before its strain, at the bulk's r²SCAN+rVV10 lattice constants. Its lowest two layers are held, as is the underside's ending of H. The top's reconstruction and cover were chosen, and weren't tested against others. For this record DFT relaxed all but the 64 held atoms of the slab's 144 (Si₉₆As₁₆H₃₂), in a periodic cell of 14.91 by 14.91 Å at 90° (2.22 nm²) that is 25 Å high.", "dft": "Plane-wave PAW DFT in our DFT code, with a cutoff of 510 eV (around which the plane waves fade out), the single k-point (0.25, 0.25), Gaussian smearing of 0.02 eV and a dipole correction. Each gas is one molecule in a box, at the same cutoff. Structures were converged on r²SCAN+rVV10's own forces, to 0.03 eV/Å unless a doubt says otherwise, by our optimiser, in which a learned potential only chooses the next point. Each energy is then a single point with a search for lower electronic states, magnetic ones included. The values in HSE06-D3(BJ), rev-vdW-DF2 and RPBE are such single points on r²SCAN+rVV10's structures, and not those methods' own minima or saddles. RPBE has no dispersion term, so can put a state that dispersion binds, as it does a large adsorbed molecule, far too high.", "search": "Paths were searched with the potential PET-MAD (PET-MAD-S 1.6, learned from r²SCAN without spin), with D3(BJ) added. From 1 choice of reacting atoms it relaxed 283 poses with the bonds half made, tried to climb from 2 of them to saddles, and drove the bonds from 30 other starts, and found 20 paths, repeats included. 2 of the lowest paths were then tried in DFT. A path, or another reaction altogether, may exist.", "zero_point_terms": "They are harmonic, from the vibrations of 16 atoms at and around the reacting bonds, with all the others held. Each is for r²SCAN+rVV10's own states, and needn't suit a method whose value is between others."}, "known_errors": ["This sort of step hasn't been checked against measurements. Where 17 of our saddles' energies from the gas were set against experiments, mostly for small molecules on silicon and metals, r²SCAN+rVV10 was off by 0.38 eV on average (70% of their mean size), and too low in 16. On the same structures the error was 0.30 eV (55%) in rev-vdW-DF2, 0.28 eV (51%) in RPBE.", "In 94 random steps of this kind, a second search with two to four times the tries found a path more than 0.1 eV lower, or one with no barrier, in 6, where barriers averaged 1.0 eV. Six slower ones hadn't ended, and neither search can find a mechanism that wasn't among its routes.", "On our structures, mostly of non-metals, VASP's single points repeated 133 of r²SCAN+rVV10's barriers to 0.008 eV on average (1% of their mean size), and 159 reaction energies to 0.012 eV (1%). A finer k-mesh moved such values by under 0.01 eV on average (under 1%), and by 0.17 eV at most.", "Energies are electronic ones, extrapolated to no smearing, with no zero-point, thermal or entropy terms and no spin–orbit coupling. They hold for this slab and coverage, and the slab's size wasn't varied for this case."], "doubts": ["The two atoms are the first to leave a perfect layer, and leave a vacancy in it. So these values needn't be those that are measured as a whole layer desorbs."], "reacting_bonds": {"where_the_product's_search_began": "the two atoms leave together", "bonds_to_break": ["As11–Si23", "As11–Si27", "As12–Si28", "As12–Si24"]}, "outcome": "No path for this step was found, so the barrier is unknown. One search ended thus: “What was to leave only moved into another bond.” The product is the lowest that a separate search with the potential found, relaxed by DFT.", "values": [{"quantity": "barrier", "definition": "No path was found.", "eV": null}, {"quantity": "reaction energy", "definition": "The energy of the products apart less that of the surface before the step. It's negative where the step releases energy. The surface after is the lowest of 3 relaxed forms.", "eV": {"r²SCAN+rVV10": 6.0, "HSE06-D3(BJ)": 6.56, "rev-vdW-DF2": 5.25, "RPBE": 4.37}, "agreement": "The slab's 3 methods with dispersion agree on the sign, and span 1.31 eV, or 22% of r²SCAN+rVV10's value. RPBE, without dispersion, has the same sign as r²SCAN+rVV10.", "zero_point_term_to_add_eV": {"r²SCAN+rVV10": -0.09}}], "notes": ["HSE06-D3(BJ)'s values are less sure, since the program warned of the surface after the step (dispersion reference change)."], "states": {"about": "All of these are r²SCAN+rVV10's, unless a key names another method. An atom's number is its place in the cell, and a bonded neighbour is any atom within about 1.3 times the sum of the covalent radii, which at a saddle can be a mere contact. Energies count from the surface before the step, with any arriving gas far away. Bader's charges are left out where their basins were doubtful, and on a slab with covalent bonds between like atoms, where their signs can mislead. Löwdin's are on another scale, and are too positive by the electrons that their orbitals miss, as their mean shows. A slab's gap and edges are those of the whole thin slab at its k-points, surface states and underside included, so they aren't the material's own. Those points omit Γ, so they can overstate even the slab's gap, and serve only to compare states. Where a molecule has no bound empty level, its LUMO is a state of its box. The dipole is the whole cell's, and is positive where its positive end is on top.", "in_order": [{"state": "the surface before the step", "is": "a minimum", "energy_eV": 0.0, "lengths_Å": {"As11–Si23": 2.4, "As11–Si27": 2.41, "As12–Si28": 2.4, "As12–Si24": 2.4}, "bonded_neighbours_Å": {"As11": "Si23 2.40, Si27 2.41, As12 2.56", "As12": "Si28 2.40, Si24 2.40, As11 2.56", "Si23": "Si39 2.30, Si38 2.36, As11 2.40, As7 2.41", "Si24": "Si39 2.30, Si40 2.36, As12 2.40, As8 2.40", "Si27": "Si43 2.30, Si42 2.36, As11 2.41, As15 2.41", "Si28": "Si43 2.30, Si44 2.36, As12 2.40, As16 2.40"}, "loewdin_charges_e": {"As11": -0.05, "As12": -0.05, "Si23": 0.17, "Si24": 0.17, "Si27": 0.17, "Si28": 0.17, "mean of all atoms": 0.04}, "gap_eV": {"r²SCAN+rVV10": 1.84, "HSE06-D3(BJ)": 2.31}, "band_edges_from_the_vacuum_eV": {"r²SCAN+rVV10": {"highest_filled": -5.87, "lowest_empty": -4.03}, "HSE06-D3(BJ)": {"highest_filled": -6.11, "lowest_empty": -3.79}}, "dipole_e_Å": -0.59}, {"state": "the surface after the step", "is": "a minimum", "bonded_neighbours_Å": {"Si23": "Si39 2.32, Si38 2.35, Si27 2.82, As7 2.53", "Si24": "Si39 2.32, Si40 2.35, Si28 2.82, As8 2.53", "Si27": "Si43 2.32, Si42 2.35, Si23 2.82, As15 2.53", "Si28": "Si43 2.32, Si44 2.35, Si24 2.82, As16 2.53"}, "loewdin_charges_e": {"Si23": 0.09, "Si24": 0.09, "Si27": 0.09, "Si28": 0.09, "mean of all atoms": 0.04}, "gap_eV": {"r²SCAN+rVV10": 1.15, "HSE06-D3(BJ)": 1.54}, "band_edges_from_the_vacuum_eV": {"r²SCAN+rVV10": {"highest_filled": -5.72, "lowest_empty": -4.57}, "HSE06-D3(BJ)": {"highest_filled": -5.94, "lowest_empty": -4.39}}, "dipole_e_Å": -0.52, "other_bonds_since_the_reactants": "Si23–Si27 and Si24–Si28 formed"}, {"state": "the leaving gas", "is": "a molecule of As₂", "bonded_neighbours_Å": {"As11": "As12 2.09", "As12": "As11 2.09"}, "loewdin_charges_e": {"As11": 0.06, "As12": 0.06, "mean of all atoms": 0.06}, "homo_lumo_gap_eV": {"r²SCAN+rVV10": 3.47, "HSE06-D3(BJ)": 4.04}}]}, "structures": {"about": "Positions in Å of the reacting groups and the atoms that hold them, with the vacuum along +z. The slab is periodic in its plane, so two bonded atoms may be printed a cell apart. The minima and saddles are r²SCAN+rVV10's.", "the surface before the step": "As7 8.04 3.73 15.38; As8 10.60 3.73 15.38; As11 8.04 7.46 15.38; As12 10.60 7.46 15.38; As15 8.04 11.18 15.38; As16 10.60 11.18 15.38; Si23 7.61 5.59 13.92; Si24 11.03 5.59 13.92; Si27 7.61 9.32 13.92; Si28 11.03 9.32 13.92; Si38 5.59 5.59 12.70; Si39 9.32 5.59 12.38; Si40 13.05 5.59 12.70; Si42 5.59 9.32 12.70; Si43 9.32 9.32 12.38; Si44 13.05 9.32 12.70", "the surface after the step": "As7 8.06 4.06 15.34; As8 10.58 4.06 15.34; As15 8.06 10.85 15.34; As16 10.58 10.86 15.34; Si23 7.55 6.05 13.86; Si24 11.09 6.05 13.86; Si27 7.55 8.87 13.86; Si28 11.09 8.87 13.86; Si38 5.58 5.64 12.66; Si39 9.32 5.73 12.40; Si40 13.06 5.63 12.66; Si42 5.58 9.28 12.66; Si43 9.32 9.18 12.40; Si44 13.06 9.28 12.66"}, "run_times": ["relaxations with the learned potential PET-MAD and D3(BJ) (144 atoms): 49 s on 8 vCPUs (AMD EPYC).", "r²SCAN+rVV10 relaxation in our DFT code, with the learned potential PET-MAD choosing the steps, 5 runs (142 to 144 atoms): 75 to 351 s each on 16 vCPUs (AMD EPYC, Intel Xeon).", "r²SCAN+rVV10 single point in our DFT code, with a search for lower electronic states, 6 runs (142 to 144 atoms): 148 to 621 s each on 16 vCPUs (AMD EPYC, Intel Xeon).", "search for the step's paths with the learned potential PET-MAD and D3(BJ), 2 runs (144 atoms): 2,129 to 4,062 s each on 16 vCPUs (AMD EPYC).", "r²SCAN+rVV10 search for saddles and their ends in our DFT code, with the learned potential PET-MAD choosing the steps, 2 runs (144 atoms): 11,701 to 22,922 s each on 16 vCPUs (AMD EPYC, Intel Xeon).", "search for the lowest product with the learned potential PET-MAD and D3(BJ) (144 atoms): 215 s on 16 vCPUs (AMD EPYC).", "r²SCAN+rVV10 relaxation of a molecule in our DFT code, with the learned potential PET-MAD choosing the steps (2 atoms): 22 s on 8 vCPUs (AMD EPYC).", "r²SCAN+rVV10 single point of a molecule in our DFT code, with a search for lower electronic states (2 atoms): 42 s on 8 vCPUs (AMD EPYC).", "rev-vdW-DF2 single point of a molecule in our DFT code, with a search for lower electronic states (2 atoms): 22 s on 8 vCPUs (AMD EPYC).", "RPBE single point of a molecule in our DFT code, with a search for lower electronic states (2 atoms): 13 s on 8 vCPUs (AMD EPYC).", "HSE06-D3(BJ) single point of a molecule in our DFT code, with a search for lower electronic states (2 atoms): 28 s on 8 vCPUs (AMD EPYC).", "rev-vdW-DF2 single point in our DFT code, with a search for lower electronic states, 2 runs (142 to 144 atoms): 96 to 106 s each on 16 vCPUs (AMD EPYC, Intel Xeon).", "RPBE single point in our DFT code, with a search for lower electronic states, 2 runs (142 to 144 atoms): 80 to 86 s each on 16 vCPUs (AMD EPYC).", "HSE06-D3(BJ) single point in our DFT code, with a search for lower electronic states, 2 runs (142 to 144 atoms): 23 to 25 s each on one H200.", "r²SCAN+rVV10 force constants by finite differences in our DFT code, 2 runs (142 to 144 atoms): 1,497 to 1,575 s each on 16 vCPUs (AMD EPYC).", "r²SCAN+rVV10 force constants by finite differences in our DFT code (2 atoms): 39 s on 8 vCPUs (AMD EPYC)."]}